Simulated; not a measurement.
{"material": "amorphous LaSmO₃ on GaN", "family": "amorphous insulators on GaN and silicon carbide", "design": {"channel": "GaN", "host": "Sm", "guest": "La", "share": 0.5, "nitrogen": 0}, "what": "one periodic stack of amorphous LaSmO₃ and GaN(0001), with two interfaces", "formula": "Ga120La19Sm19H18N120O66", "method": "Quenched from the melt with the learned potential PET-MAD, and partly relaxed in r²SCAN (our DFT code) with the channel's inner planes held. The barriers use this stack's line-up, HSE06 edges for the channel, and dielectric-dependent PBE0 edges for the vibrating glass. The channel is two mirrored halves, whose backs are capped with hydrogen and face each other across a gap.", "check_against_measurements": {"summary": "Barriers for holes were compared with 18 photoemission values from three groups, mostly of simple oxides on GaN. A change of insulator within one group's values was 0.63 eV off, against 1.03 eV for predicting no change, but among the metal oxides alone it was hardly better than predicting no change. Barriers for electrons failed the same check (1.6 eV off, no better than no change), and oxynitrides, the interface's own dipole and the other properties are unchecked.", "properties": {"barrier for holes": {"bar": "missed, with an error in a change of 0.63 eV, where 0.5 was allowed and predicting no change gives 1.03", "least_change_taken_as_resolved": "0.65 eV"}}, "failed": {"barrier for electrons": "an error in a change of 1.63 eV, against a bar of 0.50 and 1.60 for predicting no change"}}, "known_limit": "Against 12 measured cases on GaN and SiC, ten of this method's conduction edges were within about 0.8 eV, as often high as low. MgO's was about 3 eV too low, and that of an oxide of Al and Ti 1.5 eV too high. So a change in the barrier for electrons between insulators was no better than predicting none. Where our DFT code holds a lanthanide's 4f shell in the core, it uses pslibrary's PAW files with an added f projector. That projector was set by agreement with VASP, so a repeat in VASP isn't wholly independent.", "caveats": ["The learned potential treated Sm as Y. DFT has Sm with its 4f shell in the core, so the edges leave out any 4f levels.", "By our own rule, a cell is partly crystallised if its cations' strongest Bragg peak is over half a perfect crystal's. Glassy ones have 0.15 to 0.4 of it, and some lie between.", "The hybrid's gaps of these glasses can miss those of real films by about 2 eV either way. Silica's is 9.9 eV against a measured 8.9 (Afanas'ev and Stesmans, 2000), and MgO's barriers on GaN are 2.3 eV for holes and 0.1 for electrons, against a measured 1.2 and 2.8 (Supardan and colleagues, 2019)."], "against_photoemission": "This very pair wasn't compared. In the check's La₂O₃ on GaN, the barrier for holes is 0.97 eV below one group's measured value. This design may miss by another amount.", "quench_ps": 13.8, "partly_crystallised": false, "strongest_bragg_peak_of_the_cations": 0.314, "barriers_ev": {"electrons": 1.786, "holes": 0.348}, "r2scan_gap_at_one_k_point_ev": 2.06, "largest_force_left_ev_angstrom": 0.432, "structure_from_learned_potential": {"lattice_angstrom": [[9.567, 5.524, 0.0], [-9.567, 5.524, 0.0], [0.0, 0.0, 48.18]], "sites_fractional": [["Ga", 0.0038, 0.5079, 0.5822], ["Ga", 0.17, 0.8404, 0.582], ["Ga", 0.9986, 0.9992, 0.5852], ["Ga", 0.1628, 0.3336, 0.5747], ["Ga", 0.3298, 0.6704, 0.5859], ["Ga", 0.3358, 0.1748, 0.5841], ["Ga", 0.5045, 0.5038, 0.5746], ["Ga", 0.6667, 0.8354, 0.5836], ["Ga", 0.5055, 0.0034, 0.5831], ["Ga", 0.675, 0.3313, 0.582], ["Ga", 0.8287, 0.6593, 0.5813], ["Ga", 0.8432, 0.1671, 0.5829], ["N", 0.1703, 0.6722, 0.5689], ["N", 0.3397, 0.0105, 0.5695], ["N", 0.1657, 0.1668, 0.5696], ["N", 0.334, 0.5026, 0.5701], ["N", 0.4977, 0.8316, 0.57], ["N", 0.5056, 0.3362, 0.5693], ["N", 0.667, 0.6714, 0.5674], ["N", 0.8348, 0.9977, 0.5692], ["N", 0.6737, 0.1644, 0.5688], ["N", 0.8354, 0.4986, 0.5677], ["N", 0.9973, 0.8325, 0.5698], ["N", 0.0021, 0.3411, 0.5672], ["Ga", 0.1672, 0.6675, 0.5288], ["Ga", 0.3347, 0.001, 0.529], ["Ga", 0.1661, 0.1637, 0.5281], ["Ga", 0.3334, 0.5026, 0.5273], ["Ga", 0.4999, 0.8333, 0.5294], ["Ga", 0.5008, 0.3312, 0.5279], ["Ga", 0.6692, 0.67, 0.5272], ["Ga", 0.8337, 0.9996, 0.529], ["Ga", 0.6674, 0.1654, 0.5286], ["Ga", 0.8337, 0.4998, 0.528], ["Ga", 0.9999, 0.8335, 0.5291], ["Ga", 0.9975, 0.3341, 0.5271], ["N", 0.0, 0.5, 0.5152], ["N", 0.1667, 0.8333, 0.5152], ["N", 0.0, 0.0, 0.5152], ["N", 0.1667, 0.3333, 0.5152], ["N", 0.3333, 0.6667, 0.5152], ["N", 0.3333, 0.1667, 0.5152], ["N", 0.5, 0.5, 0.5152], ["N", 0.6667, 0.8333, 0.5152], ["N", 0.5, 0.0, 0.5152], ["N", 0.6667, 0.3333, 0.5152], ["N", 0.8333, 0.6667, 0.5152], ["N", 0.8333, 0.1667, 0.5152], ["Ga", 0.0, 0.5, 0.4745], ["Ga", 0.1667, 0.8333, 0.4745], ["Ga", 0.0, 0.0, 0.4745], ["Ga", 0.1667, 0.3333, 0.4745], ["Ga", 0.3333, 0.6667, 0.4745], ["Ga", 0.3333, 0.1667, 0.4745], ["Ga", 0.5, 0.5, 0.4745], ["Ga", 0.6667, 0.8333, 0.4745], ["Ga", 0.5, 0.0, 0.4745], ["Ga", 0.6667, 0.3333, 0.4745], ["Ga", 0.8333, 0.6667, 0.4745], ["Ga", 0.8333, 0.1667, 0.4745], ["N", 0.1667, 0.6667, 0.4613], ["N", 0.3333, 1.0, 0.4613], ["N", 0.1667, 0.1667, 0.4613], ["N", 0.3333, 0.5, 0.4613], ["N", 0.5, 0.8333, 0.4613], ["N", 0.5, 0.3333, 0.4613], ["N", 0.6667, 0.6667, 0.4613], ["N", 0.8333, 1.0, 0.4613], ["N", 0.6667, 0.1667, 0.4613], ["N", 0.8333, 0.5, 0.4613], ["N", 0.0, 0.8333, 0.4613], ["N", 1.0, 0.3333, 0.4613], ["Ga", 0.1667, 0.6667, 0.4206], ["Ga", 0.3333, 1.0, 0.4206], ["Ga", 0.1667, 0.1667, 0.4206], ["Ga", 0.3333, 0.5, 0.4206], ["Ga", 0.5, 0.8333, 0.4206], ["Ga", 0.5, 0.3333, 0.4206], ["Ga", 0.6667, 0.6667, 0.4206], ["Ga", 0.8333, 1.0, 0.4206], ["Ga", 0.6667, 0.1667, 0.4206], ["Ga", 0.8333, 0.5, 0.4206], ["Ga", 0.0, 0.8333, 0.4206], ["Ga", 1.0, 0.3333, 0.4206], ["N", 0.0, 0.5, 0.4073], ["N", 0.1667, 0.8333, 0.4073], ["N", 0.0, 0.0, 0.4073], ["N", 0.1667, 0.3333, 0.4073], ["N", 0.3333, 0.6667, 0.4073], ["N", 0.3333, 0.1667, 0.4073], ["N", 0.5, 0.5, 0.4073], ["N", 0.6667, 0.8333, 0.4073], ["N", 0.5, 0.0, 0.4073], ["N", 0.6667, 0.3333, 0.4073], ["N", 0.8333, 0.6667, 0.4073], ["N", 0.8333, 0.1667, 0.4073], ["Ga", 0.0, 0.5, 0.3667], ["Ga", 0.1667, 0.8333, 0.3667], ["Ga", 0.0, 0.0, 0.3667], ["Ga", 0.1667, 0.3333, 0.3667], ["Ga", 0.3333, 0.6667, 0.3667], ["Ga", 0.3333, 0.1667, 0.3667], ["Ga", 0.5, 0.5, 0.3667], ["Ga", 0.6667, 0.8333, 0.3667], ["Ga", 0.5, 0.0, 0.3667], ["Ga", 0.6667, 0.3333, 0.3667], ["Ga", 0.8333, 0.6667, 0.3667], ["Ga", 0.8333, 0.1667, 0.3667], ["N", 0.1667, 0.6667, 0.3534], ["N", 0.3333, 1.0, 0.3534], ["N", 0.1667, 0.1667, 0.3534], ["N", 0.3333, 0.5, 0.3534], ["N", 0.5, 0.8333, 0.3534], ["N", 0.5, 0.3333, 0.3534], ["N", 0.6667, 0.6667, 0.3534], ["N", 0.8333, 1.0, 0.3534], ["N", 0.6667, 0.1667, 0.3534], ["N", 0.8333, 0.5, 0.3534], ["N", 0.0, 0.8333, 0.3534], ["N", 1.0, 0.3333, 0.3534], ["H", 0.3333, 1.0, 0.3323], ["H", 0.1667, 0.1667, 0.3323], ["H", 0.3333, 0.5, 0.3323], ["H", 0.5, 0.8333, 0.3323], ["H", 0.6667, 0.6667, 0.3323], ["H", 0.6667, 0.1667, 0.3323], ["H", 0.8333, 0.5, 0.3323], ["H", 0.0, 0.8333, 0.3323], ["H", 1.0, 0.3333, 0.3323], ["Ga", 0.0052, 0.5051, 0.9968], ["Ga", 0.1827, 0.839, 0.9961], ["Ga", 0.9974, 0.9971, 0.0085], ["Ga", 0.1719, 0.3456, 0.0008], ["Ga", 0.3411, 0.6681, 0.997], ["Ga", 0.3326, 0.1662, 0.0007], ["Ga", 0.502, 0.4947, 0.0005], ["Ga", 0.6811, 0.829, 0.0007], ["Ga", 0.5133, 0.9973, 0.9996], ["Ga", 0.6654, 0.3276, 0.9987], ["Ga", 0.8371, 0.6688, 0.0082], ["Ga", 0.8413, 0.1695, 0.9987], ["N", 0.1728, 0.6697, 0.0114], ["N", 0.3431, 0.0018, 0.0125], ["N", 0.1644, 0.1687, 0.0136], ["N", 0.3408, 0.5043, 0.0138], ["N", 0.51, 0.829, 0.0125], ["N", 0.5008, 0.3288, 0.0138], ["N", 0.6675, 0.6605, 0.0156], ["N", 0.8351, 0.0032, 0.0153], ["N", 0.6749, 0.1677, 0.0132], ["N", 0.8351, 0.4993, 0.0124], ["N", 0.0101, 0.8347, 0.0128], ["N", 0.0022, 0.3394, 0.0129], ["Ga", 0.1678, 0.6667, 0.0524], ["Ga", 0.3351, 0.9999, 0.0532], ["Ga", 0.1689, 0.1698, 0.0548], ["Ga", 0.3347, 0.5018, 0.0538], ["Ga", 0.5001, 0.8321, 0.0532], ["Ga", 0.5008, 0.333, 0.0539], ["Ga", 0.6644, 0.6658, 0.0556], ["Ga", 0.8311, 0.0011, 0.0554], ["Ga", 0.6674, 0.1664, 0.0535], ["Ga", 0.8335, 0.4966, 0.054], ["Ga", 0.0036, 0.8334, 0.0555], ["Ga", 0.9998, 0.3341, 0.0534], ["N", 0.0, 0.5, 0.0672], ["N", 0.1667, 0.8333, 0.0672], ["N", 0.0, 0.0, 0.0672], ["N", 0.1667, 0.3333, 0.0672], ["N", 0.3333, 0.6667, 0.0672], ["N", 0.3333, 0.1667, 0.0672], ["N", 0.5, 0.5, 0.0672], ["N", 0.6667, 0.8333, 0.0672], ["N", 0.5, 0.0, 0.0672], ["N", 0.6667, 0.3333, 0.0672], ["N", 0.8333, 0.6667, 0.0672], ["N", 0.8333, 0.1667, 0.0672], ["Ga", 0.0, 0.5, 0.1078], ["Ga", 0.1667, 0.8333, 0.1078], ["Ga", 0.0, 0.0, 0.1078], ["Ga", 0.1667, 0.3333, 0.1078], ["Ga", 0.3333, 0.6667, 0.1078], ["Ga", 0.3333, 0.1667, 0.1078], ["Ga", 0.5, 0.5, 0.1078], ["Ga", 0.6667, 0.8333, 0.1078], ["Ga", 0.5, 0.0, 0.1078], ["Ga", 0.6667, 0.3333, 0.1078], ["Ga", 0.8333, 0.6667, 0.1078], ["Ga", 0.8333, 0.1667, 0.1078], ["N", 0.1667, 0.6667, 0.1211], ["N", 0.3333, 1.0, 0.1211], ["N", 0.1667, 0.1667, 0.1211], ["N", 0.3333, 0.5, 0.1211], ["N", 0.5, 0.8333, 0.1211], ["N", 0.5, 0.3333, 0.1211], ["N", 0.6667, 0.6667, 0.1211], ["N", 0.8333, 1.0, 0.1211], ["N", 0.6667, 0.1667, 0.1211], ["N", 0.8333, 0.5, 0.1211], ["N", 0.0, 0.8333, 0.1211], ["N", 1.0, 0.3333, 0.1211], ["Ga", 0.1667, 0.6667, 0.1617], ["Ga", 0.3333, 1.0, 0.1617], ["Ga", 0.1667, 0.1667, 0.1617], ["Ga", 0.3333, 0.5, 0.1617], ["Ga", 0.5, 0.8333, 0.1617], ["Ga", 0.5, 0.3333, 0.1617], ["Ga", 0.6667, 0.6667, 0.1617], ["Ga", 0.8333, 1.0, 0.1617], ["Ga", 0.6667, 0.1667, 0.1617], ["Ga", 0.8333, 0.5, 0.1617], ["Ga", 0.0, 0.8333, 0.1617], ["Ga", 1.0, 0.3333, 0.1617], ["N", 0.0, 0.5, 0.175], ["N", 0.1667, 0.8333, 0.175], ["N", 0.0, 0.0, 0.175], ["N", 0.1667, 0.3333, 0.175], ["N", 0.3333, 0.6667, 0.175], ["N", 0.3333, 0.1667, 0.175], ["N", 0.5, 0.5, 0.175], ["N", 0.6667, 0.8333, 0.175], ["N", 0.5, 0.0, 0.175], ["N", 0.6667, 0.3333, 0.175], ["N", 0.8333, 0.6667, 0.175], ["N", 0.8333, 0.1667, 0.175], ["Ga", 0.0, 0.5, 0.2156], ["Ga", 0.1667, 0.8333, 0.2156], ["Ga", 0.0, 0.0, 0.2156], ["Ga", 0.1667, 0.3333, 0.2156], ["Ga", 0.3333, 0.6667, 0.2156], ["Ga", 0.3333, 0.1667, 0.2156], ["Ga", 0.5, 0.5, 0.2156], ["Ga", 0.6667, 0.8333, 0.2156], ["Ga", 0.5, 0.0, 0.2156], ["Ga", 0.6667, 0.3333, 0.2156], ["Ga", 0.8333, 0.6667, 0.2156], ["Ga", 0.8333, 0.1667, 0.2156], ["N", 0.1667, 0.6667, 0.2289], ["N", 0.3333, 1.0, 0.2289], ["N", 0.1667, 0.1667, 0.2289], ["N", 0.3333, 0.5, 0.2289], ["N", 0.5, 0.8333, 0.2289], ["N", 0.5, 0.3333, 0.2289], ["N", 0.6667, 0.6667, 0.2289], ["N", 0.8333, 1.0, 0.2289], ["N", 0.6667, 0.1667, 0.2289], ["N", 0.8333, 0.5, 0.2289], ["N", 0.0, 0.8333, 0.2289], ["N", 1.0, 0.3333, 0.2289], ["H", 0.3333, 1.0, 0.2501], ["H", 0.1667, 0.1667, 0.2501], ["H", 0.3333, 0.5, 0.2501], ["H", 0.5, 0.8333, 0.2501], ["H", 0.6667, 0.6667, 0.2501], ["H", 0.6667, 0.1667, 0.2501], ["H", 0.8333, 0.5, 0.2501], ["H", 0.0, 0.8333, 0.2501], ["H", 1.0, 0.3333, 0.2501], ["O", 0.3214, 0.5962, 0.8986], ["Sm", 0.6765, 0.0746, 0.821], ["La", 0.8341, 0.1121, 0.7631], ["O", 0.4083, 0.3945, 0.6734], ["O", 0.5036, 0.1835, 0.6749], ["O", 0.955, 0.9134, 0.7893], ["Sm", 0.875, 0.6331, 0.6981], ["O", 0.3626, 0.2172, 0.7982], ["Sm", 0.3692, 0.5056, 0.9355], ["O", 0.0087, 0.0011, 0.6232], ["O", 0.0164, 0.3062, 0.6709], ["O", 0.967, 0.6982, 0.9115], ["O", 0.9793, 0.3869, 0.8937], ["Sm", 0.1295, 0.6952, 0.6493], ["O", 0.9215, 0.0168, 0.9096], ["O", 0.6825, 0.3086, 0.6191], ["O", 0.5085, 0.9984, 0.6215], ["Sm", 0.4945, 0.8224, 0.6454], ["O", 0.1761, 0.0049, 0.8552], ["O", 0.3536, 0.9, 0.8951], ["O", 0.7727, 0.8317, 0.9679], ["O", 0.2482, 0.2894, 0.9124], ["O", 0.2955, 0.156, 0.9636], ["Sm", 0.8398, 0.7983, 0.6419], ["La", 0.4316, 0.0953, 0.9391], ["O", 0.0871, 0.6401, 0.8571], ["O", 0.4798, 0.6655, 0.7513], ["O", 0.7438, 0.426, 0.9094], ["O", 0.6601, 0.8958, 0.7927], ["O", 0.3703, 0.7119, 0.8415], ["Sm", 0.8667, 0.3291, 0.6416], ["O", 0.1574, 0.1087, 0.6914], ["Sm", 0.3131, 0.2409, 0.8745], ["La", 0.093, 0.1519, 0.9446], ["O", 0.6505, 0.1491, 0.7812], ["O", 0.8682, 0.1573, 0.961], ["Sm", 0.4734, 0.4389, 0.812], ["O", 0.413, 0.0768, 0.7317], ["La", 0.5805, 0.063, 0.7032], ["Sm", 0.8373, 0.3209, 0.9346], ["O", 0.6508, 0.6396, 0.8026], ["O", 0.558, 0.8444, 0.689], ["O", 0.6652, 0.8248, 0.6215], ["Sm", 0.7023, 0.738, 0.7606], ["Sm", 0.2557, 0.4172, 0.7565], ["Sm", 0.976, 0.3922, 0.7062], ["Sm", 0.7968, 0.8512, 0.8206], ["O", 0.7102, 0.6156, 0.7282], ["Sm", 0.4324, 0.0786, 0.7782], ["O", 0.3405, 0.2093, 0.6217], ["O", 0.7992, 0.7494, 0.8598], ["O", 0.0054, 0.5155, 0.6201], ["La", 0.5226, 0.6028, 0.7034], ["O", 0.9906, 0.7721, 0.665], ["O", 0.9886, 0.5137, 0.959], ["O", 0.0456, 0.7878, 0.7294], ["O", 0.1883, 0.8622, 0.6191], ["La", 0.1329, 0.209, 0.6501], ["O", 0.7692, 0.6159, 0.617], ["O", 0.699, 0.6362, 0.6722], ["O", 0.7056, 0.1201, 0.9108], ["O", 0.6687, 0.9456, 0.8611], ["O", 0.4594, 0.1942, 0.8949], ["La", 0.9017, 0.1597, 0.8736], ["O", 0.7968, 0.1999, 0.7239], ["La", 0.6026, 0.4185, 0.6488], ["O", 0.4629, 0.0172, 0.8324], ["O", 0.6635, 0.3189, 0.9608], ["La", 0.552, 0.7025, 0.8724], ["La", 0.1975, 0.4972, 0.8594], ["O", 0.1463, 0.5092, 0.7373], ["Sm", 0.3735, 0.2292, 0.7044], ["O", 0.3436, 0.6652, 0.9589], ["La", 0.6877, 0.9296, 0.9363], ["La", 0.9881, 0.8718, 0.886], ["Sm", 0.357, 0.0346, 0.6426], ["La", 0.2291, 0.7574, 0.7247], ["O", 0.0746, 0.6089, 0.6925], ["O", 0.208, 0.861, 0.9585], ["O", 0.0841, 0.1969, 0.7636], ["Sm", 0.561, 0.0914, 0.8775], ["O", 0.328, 0.864, 0.671], ["O", 0.9187, 0.1973, 0.6175], ["O", 0.892, 0.0915, 0.8232], ["O", 0.5418, 0.9921, 0.9622], ["O", 0.3957, 0.3863, 0.7324], ["La", 0.856, 0.4878, 0.8702], ["La", 0.1799, 0.6909, 0.9276], ["O", 0.5261, 0.5012, 0.9632], ["O", 0.8048, 0.4158, 0.6793], ["La", 0.1203, 0.1298, 0.8108], ["O", 0.8265, 0.9372, 0.7372], ["O", 0.3168, 0.6591, 0.6238], ["Sm", 0.2717, 0.8523, 0.853], ["O", 0.1348, 0.2549, 0.8535], ["O", 0.7537, 0.247, 0.8527], ["O", 0.4451, 0.4529, 0.8556], ["La", 0.7353, 0.5792, 0.9387], ["O", 0.185, 0.364, 0.9632], ["La", 0.0472, 0.9891, 0.7346], ["O", 0.3074, 0.475, 0.8004], ["O", 0.3202, 0.8511, 0.7732], ["O", 0.6072, 0.6746, 0.9165], ["La", 0.4168, 0.7339, 0.7931]]}, "structure_after_r2scan": {"lattice_angstrom": [[9.567, 5.524, 0.0], [-9.567, 5.524, 0.0], [0.0, 0.0, 48.18]], "sites_fractional": [["Ga", 0.0006, 0.505, 0.583], ["Ga", 0.1659, 0.8357, 0.5823], ["Ga", 0.0041, 0.0025, 0.5855], ["Ga", 0.161, 0.3329, 0.5749], ["Ga", 0.3266, 0.6662, 0.5849], ["Ga", 0.3374, 0.1772, 0.5836], ["Ga", 0.5027, 0.5024, 0.5746], ["Ga", 0.6671, 0.8377, 0.5831], ["Ga", 0.4994, 0.0049, 0.584], ["Ga", 0.6732, 0.3321, 0.5811], ["Ga", 0.8308, 0.6625, 0.5825], ["Ga", 0.8447, 0.166, 0.5822], ["N", 0.1668, 0.6687, 0.5689], ["N", 0.3338, 0.0081, 0.5696], ["N", 0.1672, 0.1687, 0.5689], ["N", 0.3328, 0.5013, 0.5692], ["N", 0.4959, 0.8329, 0.5704], ["N", 0.5054, 0.3363, 0.5682], ["N", 0.6665, 0.6709, 0.5682], ["N", 0.8376, 0.9978, 0.569], ["N", 0.6723, 0.163, 0.5692], ["N", 0.8348, 0.5008, 0.568], ["N", 0.997, 0.8334, 0.5696], ["N", 0.0005, 0.3406, 0.567], ["Ga", 0.1664, 0.667, 0.5289], ["Ga", 0.3336, 0.0005, 0.5293], ["Ga", 0.166, 0.1639, 0.5282], ["Ga", 0.3331, 0.5022, 0.5273], ["Ga", 0.4994, 0.8338, 0.5297], ["Ga", 0.5007, 0.3315, 0.5276], ["Ga", 0.6695, 0.6701, 0.5278], ["Ga", 0.8344, 0.9995, 0.529], ["Ga", 0.6671, 0.1648, 0.529], ["Ga", 0.8341, 0.5006, 0.5284], ["Ga", 0.9996, 0.8336, 0.5294], ["Ga", 0.9976, 0.3345, 0.5272], ["N", 0.0, 0.5, 0.5152], ["N", 0.1667, 0.8333, 0.5152], ["N", 0.0, 0.0, 0.5152], ["N", 0.1667, 0.3333, 0.5152], ["N", 0.3333, 0.6667, 0.5152], ["N", 0.3333, 0.1667, 0.5152], ["N", 0.5, 0.5, 0.5152], ["N", 0.6667, 0.8333, 0.5152], ["N", 0.5, 0.0, 0.5152], ["N", 0.6667, 0.3333, 0.5152], ["N", 0.8333, 0.6667, 0.5152], ["N", 0.8333, 0.1667, 0.5152], ["Ga", 0.0, 0.5, 0.4745], ["Ga", 0.1667, 0.8333, 0.4745], ["Ga", 0.0, 0.0, 0.4745], ["Ga", 0.1667, 0.3333, 0.4745], ["Ga", 0.3333, 0.6667, 0.4745], ["Ga", 0.3333, 0.1667, 0.4745], ["Ga", 0.5, 0.5, 0.4745], ["Ga", 0.6667, 0.8333, 0.4745], ["Ga", 0.5, 0.0, 0.4745], ["Ga", 0.6667, 0.3333, 0.4745], ["Ga", 0.8333, 0.6667, 0.4745], ["Ga", 0.8333, 0.1667, 0.4745], ["N", 0.1667, 0.6667, 0.4613], ["N", 0.3333, 1.0, 0.4613], ["N", 0.1667, 0.1667, 0.4613], ["N", 0.3333, 0.5, 0.4613], ["N", 0.5, 0.8333, 0.4613], ["N", 0.5, 0.3333, 0.4613], ["N", 0.6667, 0.6667, 0.4613], ["N", 0.8333, 1.0, 0.4613], ["N", 0.6667, 0.1667, 0.4613], ["N", 0.8333, 0.5, 0.4613], ["N", 0.0, 0.8333, 0.4613], ["N", 1.0, 0.3333, 0.4613], ["Ga", 0.1667, 0.6667, 0.4206], ["Ga", 0.3333, 1.0, 0.4206], ["Ga", 0.1667, 0.1667, 0.4206], ["Ga", 0.3333, 0.5, 0.4206], ["Ga", 0.5, 0.8333, 0.4206], ["Ga", 0.5, 0.3333, 0.4206], ["Ga", 0.6667, 0.6667, 0.4206], ["Ga", 0.8333, 1.0, 0.4206], ["Ga", 0.6667, 0.1667, 0.4206], ["Ga", 0.8333, 0.5, 0.4206], ["Ga", 0.0, 0.8333, 0.4206], ["Ga", 1.0, 0.3333, 0.4206], ["N", 0.0, 0.5, 0.4073], ["N", 0.1667, 0.8333, 0.4073], ["N", 0.0, 0.0, 0.4073], ["N", 0.1667, 0.3333, 0.4073], ["N", 0.3333, 0.6667, 0.4073], ["N", 0.3333, 0.1667, 0.4073], ["N", 0.5, 0.5, 0.4073], ["N", 0.6667, 0.8333, 0.4073], ["N", 0.5, 0.0, 0.4073], ["N", 0.6667, 0.3333, 0.4073], ["N", 0.8333, 0.6667, 0.4073], ["N", 0.8333, 0.1667, 0.4073], ["Ga", 0.0, 0.5, 0.3667], ["Ga", 0.1667, 0.8333, 0.3667], ["Ga", 0.0, 0.0, 0.3667], ["Ga", 0.1667, 0.3333, 0.3667], ["Ga", 0.3333, 0.6667, 0.3667], ["Ga", 0.3333, 0.1667, 0.3667], ["Ga", 0.5, 0.5, 0.3667], ["Ga", 0.6667, 0.8333, 0.3667], ["Ga", 0.5, 0.0, 0.3667], ["Ga", 0.6667, 0.3333, 0.3667], ["Ga", 0.8333, 0.6667, 0.3667], ["Ga", 0.8333, 0.1667, 0.3667], ["N", 0.1667, 0.6667, 0.3534], ["N", 0.3333, 1.0, 0.3534], ["N", 0.1667, 0.1667, 0.3534], ["N", 0.3333, 0.5, 0.3534], ["N", 0.5, 0.8333, 0.3534], ["N", 0.5, 0.3333, 0.3534], ["N", 0.6667, 0.6667, 0.3534], ["N", 0.8333, 1.0, 0.3534], ["N", 0.6667, 0.1667, 0.3534], ["N", 0.8333, 0.5, 0.3534], ["N", 0.0, 0.8333, 0.3534], ["N", 1.0, 0.3333, 0.3534], ["H", 0.3333, 1.0, 0.3323], ["H", 0.1667, 0.1667, 0.3323], ["H", 0.3333, 0.5, 0.3323], ["H", 0.5, 0.8333, 0.3323], ["H", 0.6667, 0.6667, 0.3323], ["H", 0.6667, 0.1667, 0.3323], ["H", 0.8333, 0.5, 0.3323], ["H", 0.0, 0.8333, 0.3323], ["H", 1.0, 0.3333, 0.3323], ["Ga", 0.0032, 0.5053, 0.9968], ["Ga", 0.1749, 0.836, 0.996], ["Ga", 0.9866, 0.9893, 0.0064], ["Ga", 0.1652, 0.3388, 0.0005], ["Ga", 0.3365, 0.6659, 0.9969], ["Ga", 0.3283, 0.1626, 0.0007], ["Ga", 0.4994, 0.4921, 0.0007], ["Ga", 0.6805, 0.8286, 0.0016], ["Ga", 0.5073, 0.9954, 0.9987], ["Ga", 0.6652, 0.3289, 0.0005], ["Ga", 0.8339, 0.6691, 0.0073], ["Ga", 0.837, 0.1668, 0.9992], ["N", 0.1706, 0.669, 0.0118], ["N", 0.3383, 0.9982, 0.0125], ["N", 0.1577, 0.1623, 0.0131], ["N", 0.3357, 0.4999, 0.0132], ["N", 0.5075, 0.8279, 0.012], ["N", 0.4975, 0.3264, 0.0143], ["N", 0.6637, 0.6587, 0.0158], ["N", 0.8308, 0.0028, 0.0162], ["N", 0.6703, 0.1647, 0.0134], ["N", 0.8342, 0.5006, 0.013], ["N", 0.006, 0.8327, 0.0138], ["N", 0.9985, 0.338, 0.013], ["Ga", 0.1675, 0.6669, 0.0523], ["Ga", 0.3345, 0.9993, 0.0529], ["Ga", 0.167, 0.1681, 0.0541], ["Ga", 0.3338, 0.5012, 0.0534], ["Ga", 0.5, 0.8322, 0.0529], ["Ga", 0.4999, 0.3326, 0.054], ["Ga", 0.6644, 0.6655, 0.0556], ["Ga", 0.8317, 0.0013, 0.0557], ["Ga", 0.6667, 0.1654, 0.0534], ["Ga", 0.8338, 0.4977, 0.0541], ["Ga", 0.0034, 0.8337, 0.0551], ["Ga", 0.9993, 0.3342, 0.0532], ["N", 0.0, 0.5, 0.0672], ["N", 0.1667, 0.8333, 0.0672], ["N", 0.0, 0.0, 0.0672], ["N", 0.1667, 0.3333, 0.0672], ["N", 0.3333, 0.6667, 0.0672], ["N", 0.3333, 0.1667, 0.0672], ["N", 0.5, 0.5, 0.0672], ["N", 0.6667, 0.8333, 0.0672], ["N", 0.5, 0.0, 0.0672], ["N", 0.6667, 0.3333, 0.0672], ["N", 0.8333, 0.6667, 0.0672], ["N", 0.8333, 0.1667, 0.0672], ["Ga", 0.0, 0.5, 0.1078], ["Ga", 0.1667, 0.8333, 0.1078], ["Ga", 0.0, 0.0, 0.1078], ["Ga", 0.1667, 0.3333, 0.1078], ["Ga", 0.3333, 0.6667, 0.1078], ["Ga", 0.3333, 0.1667, 0.1078], ["Ga", 0.5, 0.5, 0.1078], ["Ga", 0.6667, 0.8333, 0.1078], ["Ga", 0.5, 0.0, 0.1078], ["Ga", 0.6667, 0.3333, 0.1078], ["Ga", 0.8333, 0.6667, 0.1078], ["Ga", 0.8333, 0.1667, 0.1078], ["N", 0.1667, 0.6667, 0.1211], ["N", 0.3333, 1.0, 0.1211], ["N", 0.1667, 0.1667, 0.1211], ["N", 0.3333, 0.5, 0.1211], ["N", 0.5, 0.8333, 0.1211], ["N", 0.5, 0.3333, 0.1211], ["N", 0.6667, 0.6667, 0.1211], ["N", 0.8333, 1.0, 0.1211], ["N", 0.6667, 0.1667, 0.1211], ["N", 0.8333, 0.5, 0.1211], ["N", 0.0, 0.8333, 0.1211], ["N", 1.0, 0.3333, 0.1211], ["Ga", 0.1667, 0.6667, 0.1617], ["Ga", 0.3333, 1.0, 0.1617], ["Ga", 0.1667, 0.1667, 0.1617], ["Ga", 0.3333, 0.5, 0.1617], ["Ga", 0.5, 0.8333, 0.1617], ["Ga", 0.5, 0.3333, 0.1617], ["Ga", 0.6667, 0.6667, 0.1617], ["Ga", 0.8333, 1.0, 0.1617], ["Ga", 0.6667, 0.1667, 0.1617], ["Ga", 0.8333, 0.5, 0.1617], ["Ga", 0.0, 0.8333, 0.1617], ["Ga", 1.0, 0.3333, 0.1617], ["N", 0.0, 0.5, 0.175], ["N", 0.1667, 0.8333, 0.175], ["N", 0.0, 0.0, 0.175], ["N", 0.1667, 0.3333, 0.175], ["N", 0.3333, 0.6667, 0.175], ["N", 0.3333, 0.1667, 0.175], ["N", 0.5, 0.5, 0.175], ["N", 0.6667, 0.8333, 0.175], ["N", 0.5, 0.0, 0.175], ["N", 0.6667, 0.3333, 0.175], ["N", 0.8333, 0.6667, 0.175], ["N", 0.8333, 0.1667, 0.175], ["Ga", 0.0, 0.5, 0.2156], ["Ga", 0.1667, 0.8333, 0.2156], ["Ga", 0.0, 0.0, 0.2156], ["Ga", 0.1667, 0.3333, 0.2156], ["Ga", 0.3333, 0.6667, 0.2156], ["Ga", 0.3333, 0.1667, 0.2156], ["Ga", 0.5, 0.5, 0.2156], ["Ga", 0.6667, 0.8333, 0.2156], ["Ga", 0.5, 0.0, 0.2156], ["Ga", 0.6667, 0.3333, 0.2156], ["Ga", 0.8333, 0.6667, 0.2156], ["Ga", 0.8333, 0.1667, 0.2156], ["N", 0.1667, 0.6667, 0.2289], ["N", 0.3333, 1.0, 0.2289], ["N", 0.1667, 0.1667, 0.2289], ["N", 0.3333, 0.5, 0.2289], ["N", 0.5, 0.8333, 0.2289], ["N", 0.5, 0.3333, 0.2289], ["N", 0.6667, 0.6667, 0.2289], ["N", 0.8333, 1.0, 0.2289], ["N", 0.6667, 0.1667, 0.2289], ["N", 0.8333, 0.5, 0.2289], ["N", 0.0, 0.8333, 0.2289], ["N", 1.0, 0.3333, 0.2289], ["H", 0.3333, 1.0, 0.2501], ["H", 0.1667, 0.1667, 0.2501], ["H", 0.3333, 0.5, 0.2501], ["H", 0.5, 0.8333, 0.2501], ["H", 0.6667, 0.6667, 0.2501], ["H", 0.6667, 0.1667, 0.2501], ["H", 0.8333, 0.5, 0.2501], ["H", 0.0, 0.8333, 0.2501], ["H", 1.0, 0.3333, 0.2501], ["O", 0.3114, 0.5826, 0.8978], ["Sm", 0.6755, 0.0954, 0.8158], ["La", 0.8052, 0.0807, 0.7552], ["O", 0.3948, 0.3953, 0.6712], ["O", 0.4936, 0.175, 0.6751], ["O", 0.9248, 0.8869, 0.7922], ["Sm", 0.847, 0.6242, 0.7011], ["O", 0.3316, 0.2027, 0.7971], ["Sm", 0.3566, 0.4936, 0.9359], ["O", 0.0385, 0.0131, 0.623], ["O", 0.0246, 0.3229, 0.6715], ["O", 0.953, 0.674, 0.9089], ["O", 0.9628, 0.377, 0.8927], ["Sm", 0.1054, 0.6732, 0.653], ["O", 0.9131, 0.0056, 0.9094], ["O", 0.6745, 0.3153, 0.6181], ["O", 0.4802, 0.0021, 0.6217], ["Sm", 0.4783, 0.8216, 0.6433], ["O", 0.1389, 0.9829, 0.8491], ["O", 0.294, 0.8582, 0.8865], ["O", 0.7945, 0.8392, 0.9708], ["O", 0.2373, 0.2685, 0.913], ["O", 0.3027, 0.1616, 0.9636], ["Sm", 0.8446, 0.8183, 0.6443], ["La", 0.4687, 0.1451, 0.9391], ["O", 0.0512, 0.6029, 0.8498], ["O", 0.4409, 0.6532, 0.7504], ["O", 0.7124, 0.4059, 0.9113], ["O", 0.6593, 0.9018, 0.7879], ["O", 0.3581, 0.6974, 0.8414], ["Sm", 0.8407, 0.3011, 0.6419], ["O", 0.177, 0.1078, 0.6817], ["Sm", 0.2896, 0.2168, 0.8728], ["La", 0.0869, 0.1321, 0.9447], ["O", 0.6229, 0.1412, 0.7744], ["O", 0.8586, 0.1462, 0.9617], ["Sm", 0.4553, 0.4242, 0.8124], ["O", 0.3337, 0.0263, 0.7323], ["La", 0.5201, 0.016, 0.7027], ["Sm", 0.8436, 0.3185, 0.9344], ["O", 0.6115, 0.6442, 0.8038], ["O", 0.54, 0.8285, 0.688], ["O", 0.6702, 0.8414, 0.6209], ["Sm", 0.7336, 0.7335, 0.762], ["Sm", 0.2183, 0.4034, 0.7586], ["Sm", 0.9444, 0.3767, 0.7074], ["Sm", 0.7704, 0.845, 0.8247], ["O", 0.666, 0.5704, 0.7308], ["Sm", 0.3961, 0.0558, 0.7793], ["O", 0.3482, 0.2281, 0.6203], ["O", 0.7838, 0.7147, 0.8614], ["O", 0.9911, 0.4957, 0.6207], ["La", 0.5012, 0.6042, 0.7049], ["O", 0.9961, 0.8, 0.6731], ["O", 0.9869, 0.5154, 0.9593], ["O", 0.9883, 0.768, 0.7381], ["O", 0.1627, 0.8324, 0.6195], ["La", 0.1567, 0.248, 0.6479], ["O", 0.7875, 0.6338, 0.619], ["O", 0.6871, 0.6385, 0.673], ["O", 0.6847, 0.1003, 0.9103], ["O", 0.6578, 0.9257, 0.8586], ["O", 0.4327, 0.1584, 0.8936], ["La", 0.8817, 0.1486, 0.8728], ["O", 0.7541, 0.1604, 0.7162], ["La", 0.5955, 0.4203, 0.6483], ["O", 0.4505, 0.0078, 0.8278], ["O", 0.6711, 0.3266, 0.9629], ["La", 0.5312, 0.678, 0.8732], ["La", 0.1776, 0.4841, 0.8574], ["O", 0.0869, 0.4866, 0.7445], ["Sm", 0.3735, 0.2353, 0.7048], ["O", 0.3337, 0.6611, 0.9591], ["La", 0.6862, 0.9252, 0.9371], ["La", 0.977, 0.8553, 0.885], ["Sm", 0.2955, 0.0219, 0.6458], ["La", 0.1782, 0.7305, 0.7365], ["O", 0.056, 0.6087, 0.6987], ["O", 0.1726, 0.8488, 0.9586], ["O", 0.0516, 0.1668, 0.7576], ["Sm", 0.5221, 0.0387, 0.8749], ["O", 0.3152, 0.8576, 0.6708], ["O", 0.9258, 0.1934, 0.6165], ["O", 0.8784, 0.0926, 0.8225], ["O", 0.5293, 0.9918, 0.9612], ["O", 0.3482, 0.3842, 0.7287], ["La", 0.8316, 0.4754, 0.87], ["La", 0.1769, 0.6994, 0.9263], ["O", 0.527, 0.4988, 0.9636], ["O", 0.7993, 0.4234, 0.6771], ["La", 0.09, 0.1097, 0.8087], ["O", 0.8183, 0.9093, 0.7308], ["O", 0.3069, 0.6392, 0.6225], ["Sm", 0.2283, 0.8219, 0.8412], ["O", 0.1124, 0.241, 0.8534], ["O", 0.7285, 0.2378, 0.8529], ["O", 0.435, 0.4361, 0.8571], ["La", 0.7356, 0.5787, 0.9384], ["O", 0.1662, 0.3469, 0.9628], ["La", 0.0476, 0.9836, 0.7238], ["O", 0.2817, 0.4568, 0.8036], ["O", 0.2751, 0.819, 0.7835], ["O", 0.6059, 0.6826, 0.9181], ["La", 0.4237, 0.7254, 0.7938]]}, "definitions": "The barrier for holes is the channel's valence edge less the insulator's, and that for electrons is the insulator's conduction edge less the channel's. By our own rule, the glass's valence edge passes over one filled level for every 20 anions, which in oxides usually puts it 0.2 to 0.7 eV under the highest, and with nitrogen can put it further. Its conduction edge passes over up to as many empty levels that are spread over fewer than ten atoms.", "run_times": ["r²SCAN and HSE06 on the channel's crystal in our DFT code (4 atoms): 11 s on 16 vCPUs (Intel Xeon).", "melt, quench and vibrations of the glass with PET-MAD, 6 runs (95 atoms): 1,414 to 2,015 s each on 4 vCPUs (AMD EPYC).", "r²SCAN relaxation of the glass in our DFT code, 6 runs (95 atoms): 332 to 1,106 s each on 16 vCPUs (Intel Xeon).", "levels of the glass in our DFT code, once with HSE06 and twice with dielectric-dependent PBE0, 6 runs (95 atoms): 405 to 576 s each on 16 vCPUs (Intel Xeon).", "melt and quench of the insulator on the channel with PET-MAD, 10 runs (272 atoms): 841 to 1,545 s each on 16 vCPUs (AMD EPYC, Intel Xeon).", "r²SCAN relaxation of the stack in our DFT code, 10 runs (362 atoms): 567 to 1,617 s each on 16 vCPUs (Intel Xeon)."]}